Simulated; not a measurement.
{"formula": "LiInZrSe3", "space_group": "Cmcm", "property": "Bader charges", "method": {"name": "r²SCAN, with Bader's analysis of the density", "program": "our DFT code", "known_error": "In our tests on over 100 crystals, our DFT code's and VASP's mean charges of an element differed by 0.01 e in the median, and by about 0.3 e at most, in perchlorates, where our DFT code's match a calculation with all the electrons."}, "notes": ["Sites are numbered by element in the order of the structure's list, and are given only where an element's atoms differ by 0.05 e or more.", "A Bader charge is not an oxidation state: in a salt it's usually smaller, and in an alloy it also counts how the atoms share the space.", "Our own script averages the atoms' charges, and gives any maximum of the density on a bond between two like atoms of a non-metal or metalloid to those atoms."], "values": {"mean_charges_e": {"Li": 0.87, "In": 0.67, "Zr": 2.04, "Se": -1.2}, "charges_of_unlike_sites_e": {"Se1": -1.26, "Se2": -1.17}, "mean_basin_volumes_Å3": {"Li": 3.6, "In": 29.6, "Zr": 13.7, "Se": 33.7}}, "structure": {"cell": {"a": 3.874, "b": 14.317, "c": 10.68}, "sites": [["Li", "4c", 0, 0.4298, 0.25], ["In", "4c", 0, 0.7062, 0.25], ["Zr", "4a", 0, 0, 0], ["Se", "4c", 0, 0.0451, 0.25], ["Se", "8f", 0, 0.3706, 0.0316]], "relaxed_in": "r²SCAN", "starting_structure": "a calculated one from the Open Quantum Materials Database"}, "ground_state": {"method": "r²SCAN", "program": "our DFT code", "energy_above_hull_meV_per_atom": 65, "magnetic_order": "none"}, "notes_on_the_results": {"notes": ["The remaining notes are on the crystal's structure and ground state.", "At its size, the gap in r²SCAN is typically 20 to 40% too narrow, by our tests, and can be under half the real one."]}, "run_times": {"this_property": ["Our DFT code, r²SCAN single point with Bader charges (12 atoms, 144 k-points): 39 s on 4 vCPUs (Intel Xeon)."]}}